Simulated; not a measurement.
{"formula": "FeSb2S4", "space_group": "Pnma", "property": "Bader charges", "method": {"name": "r²SCAN, with Bader's analysis of the density", "program": "our DFT code", "known_error": "In our tests on over 100 crystals, our DFT code's and VASP's mean charges of an element differed by 0.01 e in the median, and by about 0.3 e at most, in perchlorates, where our DFT code's match a calculation with all the electrons."}, "notes": ["Sites are numbered by element in the order of the structure's list, and are given only where an element's atoms differ by 0.05 e or more.", "A Bader charge is not an oxidation state: in a salt it's usually smaller, and in an alloy it also counts how the atoms share the space.", "Our own script averages the atoms' charges, and gives any maximum of the density on a bond between two like atoms of a non-metal or metalloid to those atoms.", "The values leave out spin–orbit coupling.", "The remaining notes are on the crystal's structure and ground state.", "r²SCAN can choose the wrong magnetic order, or give one to a crystal that really has none."], "caution": "The crystal's structure or ground state is in some doubt; see the notes after the results.", "structure": {"cell": {"a": 11.589, "b": 3.753, "c": 14.387}, "sites": [["Fe", "4c", 0.1818, 0.25, 0.1656], ["Sb", "4c", 0.0386, 0.25, 0.6183], ["Sb", "4c", 0.3576, 0.25, 0.4392], ["S", "4c", 0.0737, 0.25, 0.3077], ["S", "4c", 0.201, 0.25, 0.7257], ["S", "4c", 0.2711, 0.25, 0.0081], ["S", "4c", 0.4506, 0.25, 0.5951]], "relaxed_in": "r²SCAN", "starting_structure": "a measured one from the Crystallography Open Database"}, "values": {"mean_charges_e": {"Fe": 1.15, "Sb": 1.23, "S": -0.9}, "charges_of_unlike_sites_e": {"Sb1": 1.18, "Sb2": 1.29, "S1": -0.84, "S2": -0.91, "S3": -0.93, "S4": -0.93}, "mean_basin_volumes_Å3": {"Fe": 11.1, "Sb": 22.5, "S": 25.1}}, "ground_state": {"method": "r²SCAN", "program": "our DFT code", "energy_above_hull_meV_per_atom": 37, "magnetic_order": "antiferromagnetic"}, "notes_on_the_results": {"notes": ["The remaining notes are on the crystal's structure and ground state.", "Without a U, the gap in r²SCAN of a compound with moments on an open d shell can be several times too narrow."]}, "run_times": {"this_property": ["Our DFT code, r²SCAN single point with Bader charges (56 atoms, 36 k-points, spin-polarised): 2.2 min on 16 vCPUs (AMD EPYC)."]}}